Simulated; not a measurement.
{"formula": "Sc5Te", "space_group": "Cm", "property": "electric field gradients and quadrupole couplings", "method": {"name": "r²SCAN", "program": "dft", "known_error": "In our tests on 74 crystals, none a known magnet or with a U, 83 quadrupole couplings lay typically 10% from the measured ones, but small ones can be far off, and in four salts with nearly degenerate d orbitals Fe's Mössbauer splittings were mostly 1.6 to 3 times too large."}, "notes": ["The gradients are for atoms at rest. Vzz is the tensor's principal value of largest size. A coupling is the size of eQVzz/h, for the isotope's tabulated quadrupole moment Q (Stone, IAEA, INDC(NDS)-0833, 2021). A site's number counts its element's sites in the structure's order.", "Spin–orbit coupling is left out, which can move the gradients at and beside Te. In our tests it moved some heavy elements' by next to nothing, and Bi's in Bi₂Se₃ by over half.", "The gradients are those of the magnetic state, whose order, uneven filling of the orbitals or slight distortion can give a site a gradient or an asymmetry that the structure's symmetry forbids. Where it makes a site's atoms differ, the largest is given. An NQR line leaves out the hyperfine field of that order, which would split it."], "caution": "Some of these results are doubtful; see the notes after them.", "structure": {"cell": {"a": 11.429, "b": 3.588, "c": 7.335, "beta": 105.96}, "sites": [["Sc", "2a", 0, 0, 0], ["Sc", "2a", 0.0174, 0, 0.5806], ["Sc", "2a", 0.3132, 0, 0.6755], ["Sc", "2a", 0.3511, 0, 0.2421], ["Sc", "2a", 0.6368, 0, 0.3294], ["Te", "2a", 0.6964, 0, 0.9239]], "relaxed_in": "r²SCAN", "starting_structure": "a calculated one from the Alexandria database"}, "values": {"sites": {"Sc1": {"Vzz_1e21_V_per_m2": 3.05, "asymmetry": 0.16, "Vzz_axis": "along a (towards a neighbouring Te)", "isotope": "45Sc", "quadrupole_coupling_size_MHz": 16.2, "highest_NQR_line_MHz": 3.47}, "Sc2": {"Vzz_1e21_V_per_m2": 2.05, "asymmetry": 0.02, "Vzz_axis": "at 50° to its shortest bond (to Sc)", "isotope": "45Sc", "quadrupole_coupling_size_MHz": 10.9, "highest_NQR_line_MHz": 2.34}, "Sc3": {"Vzz_1e21_V_per_m2": -1.18, "asymmetry": 0.69, "Vzz_axis": "at 87° to its shortest bond (to Te)", "isotope": "45Sc", "quadrupole_coupling_size_MHz": 6.25, "highest_NQR_line_MHz": 1.27}, "Sc4": {"Vzz_1e21_V_per_m2": -1.28, "asymmetry": 0.27, "Vzz_axis": "at 89° to its shortest bond (to Te)", "isotope": "45Sc", "quadrupole_coupling_size_MHz": 6.82, "highest_NQR_line_MHz": 1.45}, "Sc5": {"Vzz_1e21_V_per_m2": 3.24, "asymmetry": 0.37, "Vzz_axis": "towards a neighbouring Te", "isotope": "45Sc", "quadrupole_coupling_size_MHz": 17.2, "highest_NQR_line_MHz": 3.64}, "Te": {"Vzz_1e21_V_per_m2": -19.4, "asymmetry": 0.28}}}, "ground_state": {"method": "r²SCAN", "program": "dft", "energy_above_hull_meV_per_atom": 123, "magnetic_order": "ferrimagnetic", "kind_of_order_is_decided_in_this_method": false}, "notes_on_the_results": {"notes": ["At Te, a coarser mesh of k-points may change the gradient by up to a quarter, or by 0.04 × 10²¹ V/m² where it is small.", "The remaining notes are on the crystal's structure and ground state.", "DFT often gives a metal weak moments that the real one lacks, so this one's may not be real."]}, "run_times": {"this_property": ["r²SCAN single point with electric field gradients, 2 runs (6 atoms, spin-polarised): 2.4 min (1,512 k-points) and 4.3 min (2,940 k-points) on 16 vCPUs (AMD EPYC)."]}}